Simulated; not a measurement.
{"formula": "Rb2AgMg2F7", "space_group": "I4/mmm", "property": "relaxed structure and formation energy", "method": {"name": "r²SCAN", "program": "dft", "known_error": "On oxides and halides in our tests, it missed measured formation enthalpies by 0.07 eV per atom and volumes by 1% on average. Its competing phases and elements may have used any of our builds. Put on one zero, their energies agreed within 0.13 meV per atom in nine of ten, but about one magnetic run in fifty ended in another state."}, "notes": ["A learned potential took the relaxation's first steps, and DFT finished it. No distortion of lower symmetry was looked for, except any that an order of spins or orbitals brings, so the crystal may be unstable against one.", "The hull is built from a list of measured and predicted phases of these elements, in the same method. Most of those were relaxed by a learned potential and then loosely by DFT, which in a few left the potential's cell as it was.", "In our tests the cohesive energies of 22 transition metals missed by 0.4 eV per atom on average, and a compound carries its elements' errors in proportion.", "A label such as F1 counts that element's sites, in the structure's order.", "The formation energy is relative to bcc Rb, fcc Ag, hcp Mg and F₂ molecules.", "Our list of phases has no other structure of this formula, so none was compared.", "r²SCAN puts Cu's and Ag's filled d levels too high, so such a compound's gap is typically 1 to 2 eV too narrow, and can close."], "structure": {"cell": {"a": 3.991, "c": 21.611}, "sites": [["Rb", "4e", 0, 0, 0.1848], ["Ag", "2a", 0, 0, 0], ["Mg", "4e", 0, 0, 0.4102], ["F", "2b", 0, 0, 0.5], ["F", "4e", 0, 0, 0.3176], ["F", "8g", 0, 0.5, 0.0887]], "relaxed_in": "r²SCAN", "before_relaxation": {"source": "a calculated one from the Alexandria database", "space_group": "I4/mmm", "cell": {"a": 4.059, "c": 22.007}, "sites": [["Rb", "4e", 0, 0, 0.1848], ["Ag", "2a", 0, 0, 0], ["Mg", "4e", 0, 0, 0.41], ["F", "2b", 0, 0, 0.5], ["F", "4e", 0, 0, 0.3174], ["F", "8g", 0, 0.5, 0.0892]]}}, "values": {"formation_energy_eV_per_atom": -3.112, "energy_above_hull_meV_per_atom": 33, "cohesive_energy_eV_per_atom": 4.27, "band_gap_eV": 3.88, "gap_is_direct": false, "least_direct_gap_eV": 4.05, "density_g_per_cm3": 4.44, "volume_Å3_per_atom": 14.35, "magnetic_order": "none", "dimensions_of_bonding": 3, "is_polar": false, "nearest_neighbours_Å": {"Mg–F": 1.94, "Ag–F": 2.77, "Rb–F": 2.82}, "neighbours": {"Rb": "9 F (4 at 2.82, 1 at 2.87 and 4 at 2.88 Å)", "Ag": "12 F (8 at 2.77 and 4 at 2.82 Å) [AgF₁₂ cuboctahedron]", "Mg": "6 F (1 at 1.94 and 5 at 2.00 Å) [MgF₆ octahedron]", "F1": "2 Mg at 1.94 Å (180° apart) and 4 Ag at 2.82 Å", "F2": "1 Mg at 2.00 Å and 5 Rb (4 at 2.82 and 1 at 2.87 Å)", "F3": "2 Mg at 2.00 Å (179° apart), 2 Ag at 2.77 Å and 2 Rb at 2.88 Å"}, "shortest_distances_of_other_pairs_Å": {"Ag–Mg": 3.42, "Rb–Mg": 3.49, "Mg–Mg": 3.88, "Rb–Rb": 3.99, "Ag–Ag": 3.99, "Rb–Ag": 3.99}, "lowest_mixture_of_other_formulas": [{"formula": "RbMgF3", "space_group": "Pm-3m", "share_of_atoms": 0.833, "formation_energy_eV_per_atom": -3.541, "structure_is_from": "the Materials Project"}, {"formula": "AgF", "space_group": "P6_3/mmc", "share_of_atoms": 0.167, "formation_energy_eV_per_atom": -1.159, "structure_is_from": "our own calculations"}], "energy_above_that_mixture_meV_per_atom": 33}, "notes_on_the_results": {"notes": ["Through its 12 F, Ag shares faces with 4 Ag and 8 Mg, and corners with 4 Ag. Through its 6 F, Mg shares faces with 4 Ag, and corners with 5 Mg (Mg–F–Mg 179 to 180°). That count leaves out Rb.", "The AgF in the mixture lies 20 meV per atom below a measured form, which is in space group Fm-3m (COD 9008598).", "No moments survive from a start with parallel spins.", "The band gap is indirect, from the zone-boundary point k = (0.5, 0, 0.5) to Γ. The least direct gap lies at Γ. Here k is in the reciprocal axes of the conventional cell."]}, "run_times": {"relaxation_and_ground_state": ["The learned potential PET-MAD, first guess at the structure, which DFT may not use (12 atoms): 9 s on 4 vCPUs (Intel Xeon).", "r²SCAN single point, 2 runs (12 atoms): 9 s (64 k-points, spin-polarised) and 13 s (256 k-points) on 4 vCPUs (Intel Xeon).", "r²SCAN relaxation (12 atoms, 64 k-points, 5 steps): 12 s on 4 vCPUs (Intel Xeon).", "r²SCAN single point with band energies, 2 runs (12 atoms, 64 k-points): 9 s (bands at 51 k-points) and 15 s (bands at 21 k-points) on 4 vCPUs (Intel Xeon).", "Together these used 4.5 vCPU-minutes."]}}